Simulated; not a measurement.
{"material": "amorphous SiO₂/largely crystalline HfO₂ with an oxide layer of 50% Mg and 50% Sr", "family": "dipole layers between amorphous silica and largely crystalline hafnia", "design": {"dopant": "Mg", "codopant": "Sr", "share": 50}, "added_cations_1e14_per_cm2": {"Mg": 3.63, "Sr": 3.63}, "method": "Learned potentials made this structure. NEP89 quenched the two films, and PET-MAD relaxed them, and then, with every mass set to 25 u, melted the middle of the stack at 5000 K, held it at 3200 K for 4.5 ps, cooled it to 1400 K in 9 ps and then to 100 K, and relaxed it. r²SCAN at 500 eV (PAW, Γ point, dipole correction) then relaxed it for up to 12 steps, towards 0.12 eV/Å. Atoms tagged 0 stayed where the potentials put them, and those tagged 2 moved as one body. The undoped stacks' and crystalline oxides' values were calculated beforehand in the DFT code, with the same PAW files. A threshold shift is the vacuum step of a blank, which is the same stack with a layer of HfO₂, less this stack's.", "check_against_measurements": "This method missed its check: for six elements, differences between mean shifts were 0.32 V off, where 0.25 was allowed and predicting no change gives 0.44. That supports a large change's direction, and not its size. The other quantities are unchecked. Measured with Sr alone, in other stacks: the most negative of five caps of unknown dose (Kirsch et al., Applied Physics Letters, 2008), whose shifts were 0.25 to 0.6 V in size (Sivasubramani et al., VLSI Symposium 2007).", "limits": "There is no silicon channel, gate metal or fixed charge, and the layer was put at the interface by hand. The potentials have no explicit long-range electrostatics. PET-MAD's energies favour large dipoles more than r²SCAN's do, so it probably exaggerates differences between layers. The slab's free faces can set its gap. The melt's height is fixed by an assumed volume for each oxide, which the added thickness mostly repeats.", "note": "This is one small glass. Its step scatters from glass to glass by 0.6 to 1.2 V, depending on the layer, so only the mean of many is a prediction. A state's shares are as the DFT code divides it among the atoms, and another division would give other shares.", "zero_of_the_shifts": "The blank only adds HfO₂ to HfO₂, which should shift nothing, yet its vacuum step lies 0.26 ± 0.05 V from that of the stack with no layer, for an unknown cause. So the zero of these shifts is unsure by about that much, and those from the blank were mostly more negative than the measured ones.", "threshold_shift_of_all_cells_V": {"mean": -0.717, "standard_error": 0.08, "cells": 128, "mean_from_the_stack_with_no_layer": -0.452}, "r2SCAN": {"vacuum_step_hafnia_less_silica_eV": -0.817, "slab_gap_eV": 3.982, "highest_filled_state_shares": {"Si": 0.0, "O": 0.94, "Hf": 0.04, "Sr": 0.02, "Mg": 0.0}, "lowest_empty_state_shares": {"Si": 0.19, "O": 0.63, "Hf": 0.01, "Sr": 0.14, "Mg": 0.03}, "threshold_shift_V": -0.788, "largest_force_left_eV_per_angstrom": 0.048, "dopants": {"Mg": {"effective_coordination_number": 4.25, "oxygen_bond_angstrom": 2.008, "share_of_its_oxygens_on_Si": 0.62, "share_of_its_oxygens_on_Hf": 0.46}, "Sr": {"effective_coordination_number": 4.12, "oxygen_bond_angstrom": 2.471, "share_of_its_oxygens_on_Si": 0.53, "share_of_its_oxygens_on_Hf": 0.6}}, "Si_O_Si_bridges": 41, "oxygens_on_one_Si": 14, "O_O_bonds": 0}, "structure_from_the_learned_potentials": {"cell_angstrom": [10.5, 10.5, 29.0], "elements": "Si Si O O Si O O Si O Si Si Si O O O O Si Si O O O O Si O O O O O Si O Si O O O O O Si O Si O Si O O O O O O O O O Si O Si Si Si Si O Si O O O O O Si Si O O O O O O Si O Hf O Hf O O O O O O O O O Hf O Hf Hf O O O O O O Hf Hf O Hf Hf O O O O O O Hf Hf O Hf Hf Hf O O Hf O Hf O O Hf O Hf O O Hf Hf O Hf O O O O O O Hf O O O O Hf O Hf O O Sr O Sr Mg O Mg Mg O O O O O Sr Mg Sr O", "tags": "0110000100011010001011010101101001010110101110000001011100011110110101012221211111212112122112121111211222211121222122222222121122211122112211111111111111111111", "positions_angstrom": [[4.136, 7.156, 6.555], [5.7, 7.804, 14.022], [8.192, 3.699, 11.694], [8.192, 3.64, 8.874], [0.783, 10.255, 6.207], [3.46, 0.611, 9.24], [5.888, 6.121, 8.774], [3.782, 8.628, 11.9], [10.328, 5.417, 8.152], [1.398, 2.364, 6.701], [1.23, 7.497, 6.126], [8.933, 5.879, 16.531], [8.07, 8.44, 11.612], [1.045, 3.868, 6.277], [3.547, 2.387, 10.905], [9.166, 0.664, 9.072], [3.33, 0.616, 7.632], [4.938, 7.411, 9.171], [3.816, 4.918, 11.223], [4.761, 0.127, 7.093], [3.586, 0.261, 15.328], [5.65, 3.778, 16.158], [5.347, 4.935, 7.752], [3.426, 10.223, 11.622], [4.253, 4.158, 8.661], [5.246, 8.642, 12.642], [7.31, 9.97, 7.308], [1.138, 6.483, 10.183], [8.643, 7.022, 10.854], [4.71, 5.647, 6.436], [7.512, 4.183, 10.306], [0.608, 2.029, 8.082], [0.932, 1.259, 5.572], [1.252, 0.741, 10.388], [3.703, 7.352, 8.114], [9.33, 6.6, 12.312], [5.804, 9.42, 7.377], [6.002, 3.542, 10.414], [8.703, 7.908, 13.114], [8.168, 1.87, 6.927], [0.044, 1.5, 9.546], [9.794, 10.191, 6.804], [7.364, 7.809, 14.041], [5.79, 0.813, 13.746], [2.585, 7.848, 12.636], [0.265, 6.257, 5.683], [1.03, 7.616, 7.756], [5.348, 8.243, 6.309], [2.071, 10.156, 7.226], [5.714, 8.797, 8.88], [7.937, 3.423, 7.3], [10.163, 2.547, 10.72], [8.584, 0.428, 7.551], [2.859, 0.923, 10.643], [4.348, 3.774, 10.303], [0.077, 4.442, 14.576], [6.418, 3.913, 7.123], [10.377, 4.962, 6.59], [2.784, 7.264, 5.699], [4.153, 7.674, 10.587], [8.661, 1.323, 12.688], [7.656, 5.807, 10.462], [10.238, 3.273, 13.422], [0.256, 6.779, 8.921], [5.171, 0.09, 15.027], [9.872, 8.594, 13.97], [2.973, 2.084, 7.002], [9.39, 7.502, 9.511], [0.846, 8.879, 5.356], [9.065, 4.898, 15.206], [8.918, 4.305, 6.345], [9.349, 2.649, 12.15], [3.584, 0.299, 23.58], [10.204, 7.297, 22.116], [6.07, 2.048, 21.816], [8.694, 5.576, 19.578], [6.068, 5.547, 21.823], [4.68, 8.972, 17.926], [6.165, 0.49, 16.231], [7.494, 6.165, 17.22], [2.22, 7.349, 19.444], [9.891, 7.161, 16.281], [0.819, 9.046, 21.824], [10.049, 8.988, 18.027], [0.817, 5.548, 21.829], [1.101, 7.448, 17.671], [7.198, 2.069, 17.913], [2.291, 2.048, 23.208], [6.059, 0.304, 18.27], [8.833, 3.796, 23.585], [8.794, 2.053, 21.62], [7.489, 0.322, 19.715], [9.949, 0.276, 19.934], [3.546, 2.054, 21.624], [7.396, 7.201, 19.748], [10.204, 3.797, 22.113], [3.256, 2.031, 19.508], [4.729, 0.212, 19.956], [0.77, 3.7, 18.103], [8.531, 2.139, 19.489], [6.069, 9.046, 21.821], [9.916, 2.106, 18.063], [9.972, 3.856, 19.967], [3.545, 9.045, 21.627], [3.582, 3.797, 23.582], [8.791, 5.546, 21.628], [2.29, 5.546, 23.213], [3.325, 9.112, 19.523], [4.718, 7.33, 19.969], [8.652, 9.005, 19.509], [2.29, 9.046, 23.211], [0.636, 0.345, 18.202], [8.833, 0.3, 23.575], [8.831, 7.297, 23.586], [7.539, 9.046, 23.209], [9.934, 7.239, 19.944], [10.207, 0.298, 22.108], [6.392, 3.796, 23.634], [3.541, 5.546, 21.626], [7.541, 2.048, 23.205], [3.581, 7.296, 23.581], [4.957, 0.298, 22.11], [6.394, 0.299, 23.634], [1.141, 3.796, 23.64], [3.313, 5.556, 19.462], [7.539, 5.546, 23.211], [1.043, 5.562, 13.98], [5.811, 3.634, 18.081], [1.144, 0.298, 23.634], [1.141, 7.299, 23.644], [6.391, 7.298, 23.637], [2.125, 7.579, 15.9], [4.658, 1.948, 18.102], [1.935, 2.0, 17.771], [4.953, 3.797, 22.109], [8.793, 9.043, 21.626], [4.64, 3.831, 19.919], [2.157, 0.322, 19.748], [0.819, 2.049, 21.821], [4.954, 7.295, 22.11], [4.767, 5.662, 17.98], [6.027, 7.361, 18.318], [7.247, 9.02, 17.953], [2.149, 3.786, 19.619], [7.311, 2.389, 15.172], [0.124, 0.19, 16.195], [3.606, 5.238, 15.661], [9.576, 9.103, 15.964], [5.006, 6.44, 14.272], [1.184, 7.485, 14.117], [2.478, 6.2, 11.414], [5.218, 8.895, 15.153], [7.405, 4.018, 19.43], [0.826, 3.693, 15.832], [9.718, 5.144, 17.784], [2.088, 9.289, 17.795], [1.561, 1.499, 15.07], [3.401, 9.036, 16.298], [6.794, 0.18, 11.738], [1.929, 5.489, 17.778]]}, "structure_after_r2SCAN": {"cell_angstrom": [10.5, 10.5, 29.0], "elements": "Si Si O O Si O O Si O Si Si Si O O O O Si Si O O O O Si O O O O O Si O Si O O O O O Si O Si O Si O O O O O O O O O Si O Si Si Si Si O Si O O O O O Si Si O O O O O O Si O Hf O Hf O O O O O O O O O Hf O Hf Hf O O O O O O Hf Hf O Hf Hf O O O O O O Hf Hf O Hf Hf Hf O O Hf O Hf O O Hf O Hf O O Hf Hf O Hf O O O O O O Hf O O O O Hf O Hf O O Sr O Sr Mg O Mg Mg O O O O O Sr Mg Sr O", "tags": "0110000100011010001011010101101001010110101110000001011100011110110101012221211111212112122112121111211222211121222122222222121122211122112211111111111111111111", "positions_angstrom": [[4.136, 7.156, 6.555], [5.994, 8.085, 13.715], [8.235, 3.74, 11.656], [8.192, 3.64, 8.874], [0.783, 10.255, 6.207], [3.46, 0.611, 9.24], [5.888, 6.121, 8.774], [3.885, 8.697, 11.81], [10.328, 5.417, 8.152], [1.398, 2.364, 6.701], [1.23, 7.497, 6.126], [9.311, 6.192, 16.054], [8.187, 8.613, 11.353], [1.045, 3.868, 6.277], [3.512, 2.438, 10.873], [9.166, 0.664, 9.072], [3.33, 0.616, 7.632], [4.938, 7.411, 9.171], [3.74, 4.97, 11.224], [4.761, 0.127, 7.093], [3.849, 0.566, 15.036], [5.898, 4.058, 15.68], [5.347, 4.935, 7.752], [3.405, 10.278, 11.61], [4.253, 4.158, 8.661], [5.453, 8.824, 12.317], [7.31, 9.97, 7.308], [1.093, 6.518, 10.216], [8.652, 7.105, 10.731], [4.71, 5.647, 6.436], [7.509, 4.243, 10.29], [0.608, 2.029, 8.082], [0.932, 1.259, 5.572], [1.236, 0.772, 10.403], [3.703, 7.352, 8.114], [9.362, 6.773, 12.189], [5.804, 9.42, 7.377], [5.991, 3.63, 10.438], [8.918, 8.222, 12.847], [8.168, 1.87, 6.927], [0.059, 1.509, 9.516], [9.794, 10.191, 6.804], [7.634, 8.299, 13.84], [5.889, 1.077, 13.278], [2.77, 7.931, 12.649], [0.265, 6.257, 5.683], [1.03, 7.616, 7.756], [5.348, 8.243, 6.309], [2.071, 10.156, 7.226], [5.714, 8.797, 8.88], [7.937, 3.423, 7.3], [10.224, 2.703, 10.533], [8.584, 0.428, 7.551], [2.854, 0.959, 10.634], [4.32, 3.838, 10.316], [0.372, 4.665, 14.159], [6.418, 3.913, 7.123], [10.377, 4.962, 6.59], [2.784, 7.264, 5.699], [4.15, 7.686, 10.545], [8.862, 1.398, 12.524], [7.672, 5.861, 10.432], [10.485, 3.41, 13.131], [0.256, 6.779, 8.921], [5.392, 0.365, 14.618], [10.155, 8.942, 13.54], [2.973, 2.084, 7.002], [9.364, 7.524, 9.356], [0.846, 8.879, 5.356], [9.396, 5.137, 14.79], [8.918, 4.305, 6.345], [9.49, 2.746, 11.985], [4.026, 0.599, 23.076], [10.646, 7.597, 21.612], [6.512, 2.348, 21.312], [9.083, 5.895, 19.087], [6.51, 5.847, 21.32], [5.03, 9.263, 17.448], [6.504, 0.759, 15.716], [7.879, 6.467, 16.747], [2.653, 7.63, 19.048], [10.256, 7.456, 15.692], [1.261, 9.345, 21.32], [10.357, 9.296, 17.511], [1.258, 5.848, 21.326], [1.4, 7.709, 17.406], [7.581, 2.377, 17.388], [2.733, 2.348, 22.704], [6.439, 0.616, 17.764], [9.275, 4.096, 23.081], [9.235, 2.353, 21.117], [7.891, 0.645, 19.201], [10.36, 0.565, 19.435], [3.988, 2.354, 21.12], [7.823, 7.521, 19.249], [10.646, 4.097, 21.609], [3.66, 2.324, 19.027], [5.149, 0.509, 19.46], [1.171, 4.008, 17.681], [8.925, 2.457, 18.972], [6.511, 9.346, 21.317], [10.299, 2.411, 17.557], [10.388, 4.164, 19.459], [3.987, 9.345, 21.124], [4.024, 4.097, 23.079], [9.233, 5.846, 21.124], [2.732, 5.846, 22.709], [3.728, 9.418, 19.058], [5.157, 7.632, 19.485], [9.015, 9.343, 19.011], [2.732, 9.346, 22.708], [1.043, 0.656, 17.716], [9.275, 0.6, 23.071], [9.273, 7.597, 23.082], [7.981, 9.346, 22.705], [10.41, 7.523, 19.37], [10.649, 0.598, 21.604], [6.833, 4.096, 23.13], [3.983, 5.846, 21.122], [7.983, 2.348, 22.701], [4.023, 7.596, 23.077], [5.399, 0.598, 21.606], [6.836, 0.599, 23.13], [1.583, 4.096, 23.136], [3.73, 5.836, 18.998], [7.981, 5.846, 22.707], [1.265, 5.774, 13.407], [6.194, 3.933, 17.585], [1.586, 0.598, 23.13], [1.583, 7.599, 23.14], [6.833, 7.598, 23.133], [2.429, 7.767, 15.609], [5.048, 2.245, 17.61], [2.32, 2.318, 17.313], [5.395, 4.097, 21.605], [9.235, 9.343, 21.122], [5.073, 4.131, 19.417], [2.568, 0.634, 19.279], [1.261, 2.349, 21.317], [5.396, 7.595, 21.606], [5.165, 5.97, 17.498], [6.403, 7.672, 17.835], [7.605, 9.334, 17.464], [2.566, 4.065, 19.192], [7.466, 2.708, 14.578], [0.6, 0.456, 15.72], [3.918, 5.552, 15.253], [9.903, 9.461, 15.523], [5.482, 6.643, 13.946], [1.291, 7.69, 13.994], [2.304, 6.176, 11.615], [5.38, 9.17, 14.769], [7.83, 4.329, 18.901], [1.244, 4.052, 15.39], [10.152, 5.524, 17.308], [2.397, 9.532, 17.426], [1.951, 1.846, 14.58], [3.64, 9.286, 15.894], [6.988, 0.312, 11.391], [2.313, 5.767, 17.401]]}, "run_times": ["melt and quench of 2 cells with the learned potential PET-MAD, 64 runs (160 atoms): 1,977 to 6,755 s each on 4 vCPUs (AMD EPYC, Intel Xeon).", "r²SCAN relaxation, 128 runs (160 atoms): 87 to 1,146 s each on 16 vCPUs (AMD EPYC, Intel Xeon).", "HSE06 single point, 4 runs (160 atoms): 406 to 487 s each on 16 vCPUs (AMD EPYC)."]}